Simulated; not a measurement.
{"formula": "C3H5BrCuN3S", "space_group": "P2_1/c", "property": "orbital make-up of the electronic states", "method": {"name": "r²SCAN+rVV10, with Löwdin's projections of the states", "program": "our DFT code", "known_error": "In our tests on 61 crystals, our DFT code and VASP agreed within 0.05 eV on a centre and 1 point on a share nine times in ten, but another choice of orbitals often changes a share by 10 to 60% of itself, and typically moves a centre by 0.1 eV, or by 0.3 for an early metal's d and 0.7 for a metal's p."}, "notes": ["Our DFT code projects the states on free atoms' orbitals, made orthogonal by Löwdin's method, and our own script averages over energy, so counts and shares are approximate.", "A shell's centre is the mean energy of the middle 80% of its filled states, over all its element's atoms, and its marks are the means around their 10% and 90% points. Its count includes its share of the bonds, so a formally empty shell has one too.", "Energies are from the valence-band top, and states are counted down to −12 eV. A shell may have gaps between its marks, so its centre is a mean and needn't be a level. Weight in a distant band can pull a mark far out, and the centre too.", "The shares of the highest filled and the lowest empty state are means over any states that are degenerate with them. Those within 0.3 eV can differ, since a flatter band nearby can outweigh that state.", "The rest of the states lies in shells that aren't named, such as most elements' outer s, or in no orbital, as between the atoms. Most metals' empty p shells aren't projected on, so their neighbours' counts and shares take in part of that weight.", "These states are calculated without spin–orbit coupling, which would split Br 4p.", "The remaining notes are on the crystal's structure and ground state.", "r²SCAN binds monovalent Cu in halides too weakly against divalent Cu and the metal, by 0.3 to 0.5 eV for each Cu atom in our tests against measurement. So it makes the real CuCl, CuBr and CuI unstable, and halides with less Cu too stable.", "r²SCAN+rVV10 puts Cu's and Ag's filled d levels too high, so such a compound's gap is typically 0.6 to 1.1 eV too narrow, and can close."], "caution": "Some of these results are doubtful; see the notes after them.", "values": {"filled_shells": {"Cu 3d": {"electrons_per_atom": 9.8, "centre_eV": -1.23, "lower_mark_eV": -3.2, "upper_mark_eV": -0.2}, "C 2p": {"electrons_per_atom": 2.4, "centre_eV": -6.86, "lower_mark_eV": -9.6, "upper_mark_eV": -3.6}, "N 2p": {"electrons_per_atom": 2.9, "centre_eV": -6.48, "lower_mark_eV": -10.5, "upper_mark_eV": -3.2}, "H 1s": {"electrons_per_atom": 0.6, "centre_eV": -7.34, "lower_mark_eV": -10.3, "upper_mark_eV": -4.8}, "S 3p": {"electrons_per_atom": 4.4, "centre_eV": -3.87, "lower_mark_eV": -7.2, "upper_mark_eV": -0.6}, "Br 4p": {"electrons_per_atom": 5.6, "centre_eV": -2.99, "lower_mark_eV": -4.3, "upper_mark_eV": -0.8}}, "shares_within_0.3_eV_of_the_valence_band_top_percent": {"Cu 3d": 61, "S 3p": 19, "Br 4p": 10, "N 2p": 5, "C 2p": 1, "the rest": 3}, "shares_within_0.3_eV_of_the_conduction_band_bottom_percent": {"C 2p": 39, "N 2p": 38, "S 3p": 4, "H 1s": 2, "Cu 3d": 1, "Br 4p": 1, "the rest": 15}, "shares_of_the_highest_filled_state_percent": {"Cu 3d": 64, "S 3p": 26, "Br 4p": 5, "N 2p": 1, "C 2p": 1, "the rest": 3}, "shares_of_the_lowest_empty_state_percent": {"N 2p": 38, "C 2p": 37, "S 3p": 4, "H 1s": 3, "Cu 3d": 1, "Br 4p": 1, "the rest": 16}}, "structure": {"cell": {"a": 5.384, "b": 13.117, "c": 10.544, "beta": 113.45}, "sites": [["Cu", "4e", 0.2435, 0.0023, 0.4884], ["C", "4e", 0.2493, 0.7343, 0.251], ["C", "4e", 0.3814, 0.1196, 0.2506], ["C", "4e", 0.4204, 0.1316, 0.052], ["N", "4e", 0.1957, 0.0633, 0.1524], ["N", "4e", 0.2187, 0.0694, 0.0287], ["N", "4e", 0.475, 0.6651, 0.3148], ["H", "4e", 0.0554, 0.0153, 0.1624], ["H", "4e", 0.1046, 0.7002, 0.156], ["H", "4e", 0.1538, 0.7477, 0.323], ["H", "4e", 0.3229, 0.6932, 0.7288], ["H", "4e", 0.4951, 0.1549, 0.9757], ["S", "4e", 0.444, 0.1314, 0.4212], ["Br", "4e", 0.1666, 0.0747, 0.6888]], "relaxed_in": "r²SCAN+rVV10", "starting_structure": "a measured one from the Crystallography Open Database"}, "ground_state": {"method": "r²SCAN+rVV10", "program": "our DFT code", "energy_above_hull_meV_per_atom": 227, "magnetic_order": "none"}, "notes_on_the_results": {"notes": ["What a shell has below the lowest energy that is counted, as in the 2s bands of N, O and F, is left out, so its count can be short. That limit may run through a band here, so the marks and centres of N 2p and H 1s may depend on it."]}, "run_times": {"this_property": ["Our DFT code, r²SCAN+rVV10 single point with density of states (56 atoms, 45 k-points, 330-point k-mesh for the density of states): 2.0 min on 16 vCPUs (AMD EPYC)."]}}